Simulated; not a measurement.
{"formula": "BaMgVF7", "space_group": "P2_1/c", "property": "orbital make-up of the electronic states", "method": {"name": "r²SCAN+U (U = 1 eV on V), with Löwdin's projections of the states", "program": "our DFT code", "known_error": "In our tests on eleven compounds of Cr to Ni, VASP's U, which acts on other orbitals than our DFT code's, gave the d states 1 to 9 points more of the valence edge, in one made the lowest empty state another band's, and moved the d states' centre up by up to 0.4 eV and the anion's p down by up to 0.6 in the five where those were compared, while another choice of orbitals often changes a share by 10 to 60% of itself."}, "notes": ["Our DFT code projects the states on free atoms' orbitals, made orthogonal by Löwdin's method, and our own script averages over energy, so counts and shares are approximate.", "A shell's centre is the mean energy of the middle 80% of its filled states, over all its element's atoms, and its marks are the means around their 10% and 90% points. Its count includes its share of the bonds, so a formally empty shell has one too.", "What a shell has below the lowest energy that is counted, as in the 2s bands of N, O and F, is left out, so its count can be short.", "Energies are from the valence-band top, and states are counted down to −12 eV, or −17 for Ba 5p. A shell may have gaps between its marks, so its centre is a mean and needn't be a level. Weight in a distant band can pull a mark far out, and the centre too.", "The U lowers the filled states of the shell that it acts on and raises the empty ones, so these figures depend on its size.", "The shares of the highest filled and the lowest empty state are means over any states that are degenerate with them. Those within 0.3 eV can differ, since a flatter band nearby can outweigh that state.", "The rest of the states lies in shells that aren't named, such as most elements' outer s, or in no orbital, as between the atoms. Most metals' empty p shells aren't projected on, so their neighbours' counts and shares take in part of that weight.", "The empty d shell of Ba is projected on for the shares, and not for the counts.", "The d shell of Ba is wide enough to take in part of the neighbours' states, so its weight in the filled states can be too high.", "These states are calculated without spin–orbit coupling, which would split Ba 5p.", "The remaining notes are on the crystal's structure and ground state.", "In our tests on five chlorides and bromides, the gap in r²SCAN with a U was up to 1.5 eV too narrow. We have tested no fluoride, whose gap may be several eV too narrow.", "r²SCAN+U can choose the wrong magnetic order, or give one to a crystal that really has none."], "caution": "The crystal's structure or ground state is in some doubt; see the notes after the results.", "structure": {"cell": {"a": 5.581, "b": 9.825, "c": 9.559, "beta": 93.16}, "sites": [["Ba", "4e", 0.2331, 0.1801, 0.0006], ["Mg", "4e", 0.1926, 0.6044, 0.8108], ["V", "4e", 0.3058, 0.613, 0.1876], ["F", "4e", 0.0214, 0.7175, 0.2524], ["F", "4e", 0.1121, 0.5405, 0.6269], ["F", "4e", 0.1303, 0.047, 0.6303], ["F", "4e", 0.241, 0.6907, 0.0015], ["F", "4e", 0.3804, 0.0512, 0.3746], ["F", "4e", 0.3864, 0.5454, 0.3678], ["F", "4e", 0.4704, 0.719, 0.7453]], "relaxed_in": "r²SCAN+U (U = 1 eV on V)", "starting_structure": "a calculated one from the Materials Project"}, "values": {"filled_shells": {"Ba 5p": {"electrons_per_atom": 6.0, "centre_eV": -11.26, "lower_mark_eV": -11.4, "upper_mark_eV": -10.3}, "V 3d": {"electrons_per_atom": 2.9, "centre_eV": -2.32, "lower_mark_eV": -6.1, "upper_mark_eV": 0.0}, "F 2p": {"electrons_per_atom": 5.7, "centre_eV": -4.57, "lower_mark_eV": -6.1, "upper_mark_eV": -3.2}}, "shares_within_0.3_eV_of_the_valence_band_top_percent": {"V 3d": 81, "F 2p": 17, "the rest": 1}, "shares_within_0.3_eV_of_the_conduction_band_bottom_percent": {"V 3d": 88, "F 2p": 11, "the rest": 1}, "shares_of_the_highest_filled_state_percent": {"V 3d": 80, "F 2p": 18, "Ba 5d": 1, "the rest": 1}, "shares_of_the_lowest_empty_state_percent": {"V 3d": 88, "F 2p": 10, "the rest": 2}, "other_spins_edge_below_the_valence_band_top_eV": 2.76, "other_spins_edge_above_the_conduction_band_bottom_eV": 1.25, "top_and_bottom_have_opposite_spins": false}, "ground_state": {"method": "r²SCAN+U", "program": "our DFT code", "energy_above_hull_meV_per_atom": 8, "magnetic_order": "ferromagnetic", "kind_of_order_is_decided_in_this_method": false}, "notes_on_the_results": {"notes": ["The highest energy at which Ba 5p holds most of the states is −11.11 eV, and the next band begins 4.35 eV above that.", "The remaining notes are on the crystal's structure and ground state.", "The magnetic order is undecided, since the lowest states are too close to rank with confidence.", "The electrons with a U may settle in several states, and this is the lowest that a search found in this cell."]}, "run_times": {"this_property": ["Our DFT code, r²SCAN+U single point with density of states, 2 runs (40 atoms, 45 k-points, 360-point k-mesh for the density of states, spin-polarised): 4.0 to 15 min each on 16 vCPUs (AMD EPYC).", "Of these, the runs added for the analysis of the shells (methods run: r²SCAN+U) used 3.9 vCPU-hours.", "Of these, the runs added for the analysis of the band edges (methods run: r²SCAN+U) used 64 vCPU-minutes.", "A calculation may also rest on runs that weren't added for it."]}}